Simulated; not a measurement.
{"film": "amorphous In–Ga–Zn oxide (In:Ga:Zn = 1:3:6)", "defect": "an oxygen vacancy", "method": "Plane-wave PAW DFT in VASP 6.6.1, with the potentials In_d, Ga_d_GW, Zn, O and H, at 450 eV, in a periodic amorphous cell of about 72 metal atoms, made self-consistent at the one k-point (¼, ¼, ¼). Each run begins with a rough one in PBEsol, which in a charged cell gives a BRMIX warning, as it starts from neutral atoms. Every run is a single point at a structure that r²SCAN relaxed in our DFT code, in a cell that a learned potential had quenched. A defect's structure is a minimum from a search about one site. It needn't be the lowest there, nor its charge the stable one. The cell has one defect for about 100 O, and a uniform background cancels any charge. Its O are matched to the perfect film's by the least movement, which also names any vacant site, and a distance from the defect is from the nearest of that site and its H. r²SCAN and LAK are meta-GGAs, and HSE06 is a screened hybrid. A quadrupole coupling, as NMR sees it, is C_Q = eQV_zz/h, where V_zz is the largest principal value in size of the electric field gradient at the nucleus, with the atoms at rest and no spin. η is that tensor's asymmetry, from 0 to 1, and near 1 the sign of C_Q means little. Q is 2.85783 for ²H, −25.58 for ¹⁷O, 772 for ¹¹⁵In, 107 for ⁷¹Ga and 122 for ⁶⁷Zn, in mb (Pyykkö, Mol. Phys. 116, 1328, 2018), the last good to 8%. The cores are frozen, so their polarisation is left out. The atoms described are any H, any hydroxyl's O, the nearest metal to any H on metal and, where electrons are trapped, the nearby metal or pair of metals whose spheres gain most s electrons in r²SCAN. Beside an H, those must also match the metals that hold the electrons in our DFT code. If that leaves no O or no metal, the most changed one is added, which is that within 4 Å whose 1s level the defect moves most, up or down. In, Ga and Zn count as bonded to O within 2.65, 2.35 and 2.5 Å, and to H within 2.45, 2.2 and 2.25, and H to O within 1.3.", "film's_making": "The film is modelled by 8 cubic, periodic and stoichiometric cells of 154 atoms, with no surface and no hydrogen of their own. A learned potential cooled each from a melt, at 10 K/ps from 1,900 to 700 K, at no pressure. r²SCAN relaxed the cells to zero pressure, though a cube keeps a shear stress of about 1 GPa, and aged them: it put a vacancy (neutral, and +2) or a proton at each O, or a hydride beside each metal atom, relaxed, undid that and relaxed again, and kept any form that was over 0.04 eV lower with no O–O or metal–metal bond. A wider search can still find lower ones. A sputtered or ALD film isn't made so, and its structure may differ.", "known_errors": "Against PySCF's r²SCAN with all electrons in 11 small molecules, the gradients at In, Ga and Zn were on average 10 to 12% too small with the usual potentials, and 2 to 4% with semicore ones, which free the next s and p shells. With either they were about 4% too small at O, and 3% too large at H. In four cells of amorphous InGaZnO₄, semicore potentials raised In's by 10%, Ga's by 9% and Zn's by 4%. No value here is corrected for that. In five defects' cells with the usual potentials, a cutoff of 600 eV or four k-points moved an element's in r²SCAN by under 1% on average. No larger cell was tried, and no second code has repeated a film.", "lab_check": "Against seven measured couplings of Zn, Ga and O in crystalline oxides and hydroxides, r²SCAN's median miss was 20%, which misses our bar of 15%, LAK's 20% and HSE06's 18%. r²SCAN's were 20 to 26% too small at three Ga, 43% at the one Zn, and up to 17% too large at three O. With semicore potentials, which we tried afterwards, its median miss was 18%. We found none at In or H, or in a film.", "series": "Quadrupole couplings: oxygen vacancies in amorphous In–Ga–Zn oxide (In:Ga:Zn = 1:3:6)", "cell": {"name": "cell 6, site 112", "atoms_with_no_defect": "In7 Ga21 Zn42 O84", "side_Å": 12.43, "film's_density_g/cm³": 5.44}, "charge": "0", "metals_about_the_vacant_site_in_the_perfect_film": "GaZn3", "atoms_within_4_Å_of_the_defect_or_described_below,_by_their_numbers_in_this_cell,_xyz_in_Å": "the vacant site: 0.00 0.00 0.00; Zn 34: 0.51 -0.35 1.58; Zn 63: 0.35 1.68 -0.26; O 150: 0.21 -1.72 0.16; Zn 33: 1.72 -0.58 -0.63; Ga 8: -1.61 -1.30 -0.48; O 143: -2.47 -0.10 0.75; O 115: -1.58 2.25 -0.23; O 86: 1.43 -0.54 -2.53; O 136: -2.66 -0.24 -1.84; O 87: -1.03 -2.34 -2.03; Ga 22: -2.40 1.55 1.61; O 76: -0.80 -0.46 3.16; O 95: 0.95 2.32 -2.15; O 151: 1.61 3.10 0.49; O 118: 1.80 -1.31 2.79; O 119: -2.21 -2.79 0.52; Ga 27: 0.06 -1.53 -3.26; Zn 40: -3.28 1.29 -0.91; O 107: 3.44 -1.37 0.10; In 2: -0.03 -3.77 -0.83", "about_this_form": ["In r²SCAN this form's highest filled level lies 0.3 to 0.7 eV under the conduction edge. "], "nuclei": [{"nucleus": "¹⁷O of atom 115", "is": "the most changed O within 4 Å", "neighbours_(and_how_many_O_each_metal_has)": "Ga at 1.85 Å (4 O), Zn at 2.01 Å (3 O), Zn at 2.07 Å (5 O), Ga at 2.13 Å (5 O)", "from_the_defect_Å": 2.76, "in_the_perfect_film": "Ga at 1.82 Å (4 O), Zn at 1.93 Å (4 O), Zn at 1.93 Å (5 O)", "moved_from_there_Å": 0.7, "in_the_perfect_film_in_r²SCAN": {"C_Q_MHz": 4.88, "η": 0.24}, "C_Q_MHz": {"r²SCAN": -2.84, "LAK": -2.66, "HSE06": -2.9}, "η": {"r²SCAN": 0.4, "LAK": 0.36, "HSE06": 0.43}}, {"nucleus": "⁶⁷Zn of atom 63", "is": "a metal with a share of the trapped electrons", "neighbours": "O at 2.01, 2.04 and 2.08 Å; nearest metal Zn at 2.66 Å", "from_the_defect_Å": 1.73, "in_the_perfect_film": "O at 1.93, 1.96, 2.00 and 2.04 Å; nearest metal Zn at 2.88 Å", "moved_from_there_Å": 0.46, "s_electrons_gained_in_r²SCAN": 0.07, "in_the_perfect_film_in_r²SCAN": {"C_Q_MHz": 17.4, "η": 0.42}, "C_Q_MHz": {"r²SCAN": 11.8, "LAK": 12.6, "HSE06": 12.8}, "η": {"r²SCAN": 0.3, "LAK": 0.36, "HSE06": 0.4}}, {"nucleus": "⁶⁷Zn of atom 34", "is": "a metal with a share of the trapped electrons", "neighbours": "O at 2.00, 2.02 and 2.05 Å; nearest metal Zn at 2.53 Å", "from_the_defect_Å": 1.69, "in_the_perfect_film": "O at 1.98, 1.98, 1.99 and 2.01 Å; nearest metal Zn at 2.61 Å", "moved_from_there_Å": 0.73, "s_electrons_gained_in_r²SCAN": 0.05, "in_the_perfect_film_in_r²SCAN": {"C_Q_MHz": 34.6, "η": 0.22}, "C_Q_MHz": {"r²SCAN": -12.9, "LAK": -13.3, "HSE06": -13.7}, "η": {"r²SCAN": 0.66, "LAK": 0.66, "HSE06": 0.66}}], "other_atoms_within_4_Å": {"columns": "the atom (and its neighbours), its distance from the defect in Å, C_Q in MHz in the perfect film in r²SCAN, the same here in r²SCAN, LAK and HSE06, and η here in r²SCAN", "rows": ["O 150 (InGaZn2) 1.74 2.56 3.20 3.01 3.33 0.29", "Zn 33 (3 O, was 4 O) 1.92 30.4 17.5 17.4 17.3 0.77", "Ga 8 (5 O) 2.12 7.5 17.6 17.7 17.9 0.51", "O 143 (InGa2Zn) 2.58 2.78 4.70 4.49 4.83 0.49", "O 86 (GaZn2) 2.96 5.36 5.26 4.98 5.42 0.21", "O 136 (Ga2Zn, was Ga2Zn2) 3.24 -2.68 3.95 3.68 4.13 0.42", "O 87 (InGa2) 3.27 4.89 4.31 4.06 4.45 0.74", "Ga 22 (5 O, was 4 O) 3.28 24.4 -27.0 -27.3 -28.2 0.56", "O 76 (Zn4) 3.29 3.48 3.38 3.26 3.43 0.64", "O 95 (Zn4) 3.30 -2.69 -2.35 -2.37 -2.39 0.99", "O 151 (InGaZn2) 3.53 3.42 3.46 3.17 3.61 0.83", "O 118 (Zn4) 3.57 2.02 -1.39 -1.33 -1.43 0.77", "O 119 (GaZn2) 3.60 5.01 4.53 4.39 4.60 0.76", "Ga 27 (4 O) 3.60 10.3 9.3 9.3 9.7 0.41", "Zn 40 (5 O) 3.64 18.0 -30.8 -31.3 -31.9 0.84", "O 107 (InGaZn2) 3.70 -2.42 3.07 2.90 3.19 0.57", "In 2 (6 O) 3.86 -161 178 174 184 0.29"]}, "run_times": ["r²SCAN ground state, with core levels and field gradients, in VASP, 2 runs (153 to 154 atoms): 372 to 434 s each on 16 vCPUs (Intel Xeon).", "LAK ground state, with core levels and field gradients, in VASP (153 atoms): 448 s on 16 vCPUs (Intel Xeon).", "HSE06 ground state, with core levels and field gradients, in VASP (153 atoms): 1,929 s on 16 vCPUs (AMD EPYC)."]}